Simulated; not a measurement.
{"formula": "SiSe2", "space_group": "I-42d", "property": "point defect", "of": {"defect": "Br on Se's site"}, "method": {"name": "HSE06 supercell at one k-point, with the atoms held where r²SCAN+rVV10 left them after a search in PBEsol, and corrected for its size", "program": "VASP 6.6.1, with our DFT code for the band gap and the permittivities, and pydefect 0.10.1 for the correction"}, "notes": ["Charges from +1 to −1 were calculated, in a supercell of 48 atoms whose images lie 11.6 Å apart. There, at one mean-value k-point, away from Γ, VASP relaxed twelve defect structures with PBEsol, and then, with r²SCAN+rVV10, the best at each charge that the defect held. A relaxation stops, often at its first step in the second functional, once it is predicted to gain under 4 meV more in the first or 8 meV in the second, and that gain is counted. One that runs out of steps may have up to 50 meV left. The size correction (after Kumagai and Oba) uses a static permittivity of 7.8 to 8.6 by axis.", "Only the nearest neighbours are listed, so longer bonds may be left out.", "The remaining notes are on the crystal's structure and ground state.", "The gap in r²SCAN+rVV10 is typically 20 to 30% too narrow, by our tests."], "caution": "Some of these results are doubtful; see the notes after them.", "values": {"host_band_gap_eV": 3.27, "stable_charges": [1, 0, -1], "transition_levels": [{"charges": "+1/0", "above_valence_band_eV": 2.05, "below_conduction_band_eV": 1.23}, {"charges": "0/-1", "above_valence_band_eV": 2.18, "below_conduction_band_eV": 1.1}]}, "structure": {"cell": {"a": 5.784, "c": 9.17}, "sites": [["Si", "4a", 0, 0, 0], ["Se", "8d", 0.2334, 0.25, 0.125]], "relaxed_in": "r²SCAN+rVV10", "starting_structure": "a calculated one from the Alexandria database"}, "ground_state": {"method": "r²SCAN+rVV10", "program": "our DFT code", "energy_above_hull_meV_per_atom": 0, "magnetic_order": "none"}, "notes_on_the_results": {"notes": ["VASP then ran HSE06 on three of the defect's structures and on the perfect cell, with the atoms held. Those are the states that were stable in r²SCAN or might become so, and the hybrid hasn't tested any other charge. The valence-band top is the perfect cell's highest level, moved by r²SCAN's step from its k-point to the true top, and the gap of 3.3 eV is HSE06's by our DFT code.", "As the Fermi level rises through the gap, the defect's charge goes from +1 to 0, then −1. (+1/0) lies 2.05 eV above the valence-band top and 1.23 eV below the conduction-band bottom. (0/−1) lies 2.18 eV above the valence-band top and 1.10 eV below the conduction-band bottom.", "Counting from the valence-band top, the study from r²SCAN+rVV10's energies, in the same gap, has (+1/0) at 1.95 eV; (0/−1) at 2.16 eV.", "At a charge of +1, it has 2 Si at 2.43 Å, where Se had 2 Si at 2.29 Å. At a charge of 0, with one unpaired electron and 42% of the atoms' spin on one Si, it has 1 Si at 2.22 Å, where Se had 2 Si at 2.29 Å (of which 1 Si is now 3.69 Å away), and one Si atom has moved 1.4 Å away from the defect's site. At a charge of −1, it has 1 Si at 2.22 Å, where Se had 2 Si at 2.29 Å (of which 1 Si is now 3.94 Å away), and one Si atom has moved 1.7 Å away from the defect's site.", "The charge 0 is stable by only 0.07 eV, which is within this method's error, so it may not be stable at all. HSE06 often makes so wide a gap too narrow, by a few tenths of an eV or, in the widest, by over 2 eV, so levels may lie further from one edge or both than is given, and one just inside the true gap may be missed.", "Another form of this crystal is 4 meV per atom lower, so this one may be unstable to a distortion that this supercell can't hold."], "on_the_method": {"known_error": "Twenty donors' levels were 0.13 eV from measured ones on average, but the eight deeper than 0.1 eV were 0.3 off and the worst 1.2."}}, "run_times": {"this_property": ["Our DFT code, r²SCAN single point, 2 runs (6 atoms): 6 s (75 k-points) and 8 s (245 k-points) on 4 vCPUs (AMD EPYC).", "Our DFT code, r²SCAN single point with band energies, 3 runs (6 atoms, 75 k-points): from 7 s (bands at 17 k-points) to 12 s (bands at 60 k-points) on 4 vCPUs (AMD EPYC), summing to 27 s.", "Our DFT code, HSE06 single point with band energies (6 atoms, 75 k-points, bands at 4 k-points): 46 s on 16 vCPUs (Intel Xeon).", "Our DFT code, r²SCAN single point with band energies (6 atoms, 5×5×5 k-mesh, bands at 4 k-points): 12 s on 4 vCPUs (Intel Xeon).", "Our DFT code, r²SCAN DFPT Γ-point phonons, permittivity and Born charges with their ground state (6 atoms, 5×5×5 k-mesh, further k-points of its own for the field's response): 9 s on 16 vCPUs (AMD EPYC).", "pydefect, finite-size charge corrections, 13 runs: 2 to 3 s each on 4 vCPUs (AMD EPYC), summing to 35 s.", "Its runs, timed or not, include those on the perfect crystal, and the semilocal search for the defect's structures."]}}